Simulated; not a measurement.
{"formula": "Ac2CuAlO6", "space_group": "P4/mmm", "property": "electric field gradients and quadrupole couplings", "method": {"name": "r²SCAN", "program": "dft", "known_error": "In our tests on 74 crystals, none a known magnet or with a U, 83 quadrupole couplings lay typically 10% from the measured ones, but small ones can be far off, and in four salts with nearly degenerate d orbitals Fe's Mössbauer splittings were mostly 1.6 to 3 times too large."}, "notes": ["The gradients are for atoms at rest. Vzz is the tensor's principal value of largest size. A coupling is the size of eQVzz/h, for the isotope's tabulated quadrupole moment Q (Stone, IAEA, INDC(NDS)-0833, 2021). A site's number counts its element's sites in the structure's order.", "We haven't compared a gradient at Ac with measurement, so the known error doesn't cover it.", "The gradients are those of the magnetic state, whose order, uneven filling of the orbitals or slight distortion can give a site a gradient or an asymmetry that the structure's symmetry forbids. Where it makes a site's atoms differ, the largest is given. An NQR line leaves out the hyperfine field of that order, which would split it.", "The values leave out spin–orbit coupling.", "The remaining notes are on the crystal's structure and ground state.", "r²SCAN can choose the wrong magnetic order, or give one to a crystal that really has none."], "caution": "The crystal's structure or ground state is in some doubt; see the notes after the results.", "structure": {"cell": {"a": 3.892, "c": 7.772}, "sites": [["Cu", "1a", 0, 0, 0], ["Al", "1b", 0, 0, 0.5], ["Ac", "2h", 0.5, 0.5, 0.2483], ["O", "2e", 0, 0.5, 0.5], ["O", "2f", 0, 0.5, 0], ["O", "2g", 0, 0, 0.2551]], "relaxed_in": "r²SCAN", "starting_structure": "a calculated one from the Alexandria database"}, "values": {"sites": {"Cu": {"Vzz_1e21_V_per_m2": 1.98, "asymmetry": 0.0, "Vzz_axis": "along c (towards a neighbouring O)", "isotope": "63Cu", "quadrupole_coupling_size_MHz": 10.5, "highest_NQR_line_MHz": 5.25}, "Al": {"Vzz_1e21_V_per_m2": -0.26, "asymmetry": 0.0, "isotope": "27Al", "quadrupole_coupling_size_MHz": 0.933, "highest_NQR_line_MHz": 0.28}, "Ac": {"Vzz_1e21_V_per_m2": 0.073, "asymmetry": 0.0}, "O1": {"Vzz_1e21_V_per_m2": 3.57, "asymmetry": 0.13, "isotope": "17O", "quadrupole_coupling_size_MHz": 2.21, "highest_NQR_line_MHz": 0.661}, "O2": {"Vzz_1e21_V_per_m2": 13.1, "asymmetry": 0.03, "isotope": "17O", "quadrupole_coupling_size_MHz": 8.12, "highest_NQR_line_MHz": 2.44}, "O3": {"Vzz_1e21_V_per_m2": 7.79, "asymmetry": 0.0, "isotope": "17O", "quadrupole_coupling_size_MHz": 4.82, "highest_NQR_line_MHz": 1.45}}}, "ground_state": {"method": "r²SCAN", "program": "dft", "energy_above_hull_meV_per_atom": 17, "magnetic_order": "antiferromagnetic"}, "notes_on_the_results": {"notes": ["By Löwdin's projections, Cu's d orbitals hold 9.06 electrons, and dxy + dx²−y² − (dxz + dyz)/2 − dz² is +0.04, with z along the axis of Vzz. These counts move charge from anions to cations, so they compare only between sites with like neighbours, and to about 0.03 electron. A positive imbalance makes Vzz more positive, but uneven p orbitals, which aren't counted, often outweigh it.", "The remaining notes are on the crystal's structure and ground state.", "Without a U, the gap in r²SCAN of a compound with moments on an open d shell can be several times too narrow."]}, "run_times": {"this_property": ["r²SCAN single point with electric field gradients (20 atoms, 200 k-points, spin-polarised): 21 s on 16 vCPUs (Intel Xeon).", "r²SCAN single point (20 atoms, 200 k-points, spin-polarised): 46 s on 16 vCPUs (Intel Xeon).", "Together these used 18 vCPU-minutes."]}}